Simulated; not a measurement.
{"reaction": "Ni(dmap)2 + H2O → Ni(OH)(dmap) + Hdmap", "what": "Exchange of dmap in bis(1-dimethylamino-2-propoxo)nickel with H2O, in the gas", "ligands": {"dmap": "1-dimethylamino-2-propoxo", "OH": "hydroxo"}, "about": "Each species is calculated as one uncharged molecule in vacuum, in its lowest form found, whatever its form in a real solid, liquid or vapour. Molecules are chosen to fill series, and some have never been made.", "series": ["Exchange of dmap in M(dmap)2 with H2O, in the gas", "Exchange of X in NiX2 with H2O, in the gas", "Exchange of dmap in Ni(dmap)2 with a co-reactant, in the gas"], "method": {"program": "The DFT code, in Gaussian basis sets, with all electrons and scalar relativity (X2C).", "structures": "Shapes, conformers and spins were searched with the learned potential OrbMol-v2. The lowest few of each spin were then relaxed in PBE0-D3(BJ), which also gave the harmonic vibrations. That used x2c-TZVPPall on C and H, and the energies' basis on other atoms.", "energies": "Single points on those structures, each with a search for lower electronic states, in x2c-TZVPPall (quadruple zeta from K on) with added diffuse functions, and with no counterpoise correction. Open shells are unrestricted, and so is a singlet where that lowers it. Each species has the spin that is lowest in ωB97M-V, which is the main method. ωB97M(2) is a double hybrid. Its second-order term can fail badly for a partly filled d shell, above all in the first row.", "CCSD(T)": "On restricted Hartree–Fock orbitals, in x2c-TZVPPall, plus MP2's change on going to x2c-QZVPPall with added diffuse functions. Hf to Hg instead have cc-pwCVTZ-PP and cc-pwCVQZ-PP, with core potentials. The valence is correlated, with any shells just under it, and the rest is frozen. It isn't extrapolated to a complete basis.", "thermal_terms": "An ideal gas at 1 bar, of rigid rotors with PBE0-D3(BJ)'s unscaled harmonic vibrations. The entropy of modes under about 100 cm⁻¹ is damped by Grimme's formula. Only one conformer counts, so entropies and free energies of floppy molecules are rough. All the methods share these terms, and the spin–orbit shift.", "charges_and_bond_orders": "Intrinsic charges and spin populations come from the DFT code's own form of intrinsic atomic orbitals, and bond orders are Wiberg–Mayer indices in similar orbitals.", "spin_orbit_coupling": "Only degenerate radicals' first-order lowering is counted, from their PBE0 orbitals, or for a free atom from the DFT code's built-in PBE atom."}, "check_against_measurements": "This reaction counts as unchecked, as the check had too few cases like it. On 30 measured exchange enthalpies (nearly all the mean, per ligand, of replacing all of a centre's halides, methyls or hydrides with HF or water), ωB97M-V is off by a mean of 5 kJ/mol (11%), and passes the marks that were set beforehand.", "check_of_the_search": "Of 139 random reactions that were searched again, with 2.5 times the effort and other random starts, 0 of 263 species and 2 of 32 saddles came out over 4 kJ/mol lower. The largest fall in a barrier was 41 kJ/mol (13%). The reaction enthalpies moved by a mean of 0.1 kJ/mol (0.04%). That leaves out 1 whose repeat hadn't ended.", "doubts": ["Some of these results are doubtful; see the notes after them."], "products_less_reactants": {"enthalpy_at_298_K_kJ_per_mol": {"ωB97M-V": 89.6, "PBE0-D3(BJ)": 75.8, "r²SCAN-D4": 94.5, "ωB97M(2)": 144.3, "CCSD(T)": 125.6}, "agreement": "The 5 values agree on its sign. They span 68 kJ/mol, or 76% of ωB97M-V's.", "its_parts_kJ_per_mol": {"ωB97M-V electronic energy": 90.2, "spin–orbit shift": 0.0, "PBE0-D3(BJ) zero-point energy": 1.1, "heating to 298 K": -1.7}, "PBE0-D3(BJ)_entropy_at_298_K_J_per_mol_K": 88, "ωB97M-V_Gibbs_energy_at_1_bar_kJ_per_mol": {"298 K": 63, "500 K": 45, "700 K": 27}, "D3(BJ)_dispersion's_part_of_PBE0's_value_kJ_per_mol": 17.4}, "barrier": {"path": "One step, in the reactant's spin, in which one molecule of the co-reactant binds to the centre, and passes a hydrogen to the leaving ligand's donor atom. No other mechanism was searched, and one may be faster. No saddle in the product's spin was searched, nor the crossing to it, so the real rate may be higher or lower by powers of ten. Any complex of the two reactants isn't calculated here. Where a Lewis acid meets a base such as NH3 or H2O, the barrier from their complex can be higher by 100 kJ/mol or more.", "search": "It's the lowest found in 24 tries with the learned potential OrbMol-v2, refined in PBE0-D3(BJ). Only the potential's own saddle, which lies close by, was followed downhill to both sides.", "check_against_measurements": "This kind of step is unchecked, as the check had no such case. A check on 9 measured activation energies (of β-hydride elimination from alkyls of B, Al and Ga, and of the decay of SiH4, Si2H6 and GeH4) missed its marks, as only 5 gave a saddle in PBE0. With ωB97M-V added for such saddles, 9 of the same cases give one, and ωB97M-V is off by a mean of 10 kJ/mol (6.3%), and most on Si2H6, whose saddle lies under its products. Its changes between like molecules are 83% off, and too few are clear for a verdict.", "notes": ["The saddle is a singlet, and leads to products of that spin or to their complex. Reaching the triplet product needs a change of spin, and a saddle in that spin may lie lower.", "In enthalpy the saddle lies below the separate products, so parting those takes more than this barrier."], "from_the_separate_reactants_to_the_saddle_without_tunnelling": {"enthalpy_at_298_K_kJ_per_mol": {"ωB97M-V": 29.5, "PBE0-D3(BJ)": 21.4, "r²SCAN-D4": 31.6, "ωB97M(2)": 71.1}, "agreement": "The 4 values agree on its sign. They span 50 kJ/mol, or 169% of ωB97M-V's.", "no_value": {"CCSD(T)": "A species has opposed spins, which this run wasn't set up to hold."}, "its_parts_kJ_per_mol": {"ωB97M-V electronic energy": 34.9, "spin–orbit shift": 0.0, "PBE0-D3(BJ) zero-point energy": -0.6, "heating to 298 K": -4.8}, "PBE0-D3(BJ)_entropy_at_298_K_J_per_mol_K": -150, "ωB97M-V_Gibbs_energy_at_1_bar_kJ_per_mol": {"298 K": 74, "500 K": 105, "700 K": 135}, "D3(BJ)_dispersion's_part_of_PBE0's_value_kJ_per_mol": -11.6}, "saddle_in_PBE0-D3(BJ)": {"imaginary_wavenumber_cm⁻¹": 424, "breaking": [{"bond": "O–H", "length_Å": 1.295, "order": 0.36}, {"bond": "Ni–O", "length_Å": 2.151, "order": 0.18}], "forming": [{"bond": "O–H", "length_Å": 1.128, "order": 0.5}, {"bond": "Ni–O", "length_Å": 2.111, "order": 0.22}], "moving_hydrogen's_intrinsic_charge_e": 0.35, "centre's_intrinsic_charge_e": 1.14, "atoms_Å": "Ni 0.000 0.000 0.000; O -1.647 -0.579 -0.638; C -2.700 -0.489 0.253; C -3.635 -1.679 0.129; C -2.150 -0.392 1.672; N -0.994 0.517 1.691; C -0.257 0.400 2.943; C -1.403 1.911 1.504; H -3.300 0.420 0.054; H -4.030 -1.731 -0.886; H -3.088 -2.604 0.328; H -4.476 -1.609 0.824; H -2.909 -0.068 2.399; H -1.784 -1.378 1.970; H 0.029 -0.639 3.103; H 0.640 1.015 2.894; H -0.873 0.728 3.790; H -1.945 2.014 0.566; H -0.512 2.535 1.465; H -2.050 2.239 2.328; O 1.579 1.429 0.301; C 2.212 1.665 -0.933; C 3.637 2.147 -0.740; C 2.188 0.392 -1.772; N 0.834 -0.178 -1.845; C 0.885 -1.596 -2.197; C 0.011 0.542 -2.817; H 1.645 2.451 -1.449; H 4.226 1.386 -0.225; H 4.116 2.368 -1.697; H 3.644 3.053 -0.134; H 2.576 0.576 -2.782; H 2.824 -0.349 -1.286; H 1.346 -1.739 -3.182; H -0.132 -1.986 -2.209; H 1.461 -2.123 -1.438; H -0.015 1.602 -2.571; H -1.003 0.151 -2.771; H 0.422 0.423 -3.828; O 1.745 -0.859 0.823; H 1.897 0.421 0.693; H 1.744 -1.169 1.726"}}, "rates": {"method": "Transition-state theory for this one path, with no tunnelling or recrossing, for a free precursor molecule in 100 Pa of the co-reactant. It's capped where the step or its reverse would outrun the collisions of hard spheres 5 Å across. Where the two bind by over about 90 kJ/mol, most of the precursor can be held as their complex, and reacts more slowly than this. No saddle in the product's spin was searched, nor the crossing to it, so the real rate may be higher or lower by powers of ten. It's the forward rate alone, in the high-pressure limit, so a small molecule at a reactor's pressure can be far slower, and a surface far faster. The rates aren't checked against measurements, and an error of 10 kJ/mol changes one 8-fold at 300 °C. The methods share their entropies, whose error can be tenfold too, and isn't in the spread.", "200 °C": {"log10_of_the_rate_per_s": {"ωB97M-V": -1.2, "PBE0-D3(BJ)": -0.3, "r²SCAN-D4": -1.4, "ωB97M(2)": -5.8}, "spread_across_methods_in_powers_of_ten": 5.5, "in_ωB97M-V": {"set_by": "the saddle", "ΔH_kJ_per_mol": 30, "log10_of_the_prefactor_of_exp(−ΔH/RT)_per_s": 2.1}}, "300 °C": {"log10_of_the_rate_per_s": {"ωB97M-V": -0.5, "PBE0-D3(BJ)": 0.2, "r²SCAN-D4": -0.7, "ωB97M(2)": -4.3}, "spread_across_methods_in_powers_of_ten": 4.5, "in_ωB97M-V": {"set_by": "the saddle", "ΔH_kJ_per_mol": 30, "log10_of_the_prefactor_of_exp(−ΔH/RT)_per_s": 2.2}}, "400 °C": {"log10_of_the_rate_per_s": {"ωB97M-V": -0.1, "PBE0-D3(BJ)": 0.6, "r²SCAN-D4": -0.2, "ωB97M(2)": -3.3}, "spread_across_methods_in_powers_of_ten": 3.9, "in_ωB97M-V": {"set_by": "the saddle", "ΔH_kJ_per_mol": 31, "log10_of_the_prefactor_of_exp(−ΔH/RT)_per_s": 2.3}}}, "species": [{"species": "Ni(dmap)2", "name": "bis(1-dimethylamino-2-propoxo)nickel", "formula": "C10H24N2NiO2", "spin": "singlet", "spins_tried": ["singlet", "triplet"], "electronic_energies_of_other_low_spins_over_this_one_kJ_per_mol": {"triplet": {"ωB97M-V": 16.0, "PBE0-D3(BJ)": 7.5, "r²SCAN-D4": 21.9, "ωB97M(2)": 67.8}}, "starts_relaxed": {"by the learned potential": 66, "by DFT, until clearly higher": 3}, "in_PBE0-D3(BJ)": {"bonds_to_the_centre": [{"ligand": "dmap", "count": 2, "binds": "by 2 of its 2 possible donor atoms", "distances_Å": {"Ni–O": 1.834, "Ni–N": 1.952}, "sum_of_those_bonds'_orders": 0.8, "ligand's_intrinsic_charge_e": -0.48}], "angles_degrees": {"N–Ni–N": [179], "N–Ni–O": [88, 92], "O–Ni–O": [178]}, "centre's_charge_e": {"intrinsic": 0.96, "Bader": 1.0}, "dipole_moment_D": 0.37, "highest_filled_level_eV": -5.26, "orbital_gap_eV": 5.01, "zero_point_energy_kJ_per_mol": 911.9, "entropy_at_298_K_J_per_mol_K": 546, "strongest_harmonic_infrared_bands_[cm⁻¹,km/mol]": [[678, 117], [973, 108], [1182, 196], [2882, 192], [3019, 271]], "atoms_Å": "Ni 0.000 0.000 0.000; O -1.445 -1.045 -0.430; C -2.505 -0.893 0.446; C -3.393 -2.123 0.451; C -1.933 -0.625 1.828; N -0.867 0.388 1.705; C 0.057 0.328 2.838; C -1.423 1.741 1.610; H -3.139 -0.031 0.159; H -3.774 -2.304 -0.555; H -2.815 -2.999 0.756; H -4.245 -2.008 1.127; H -2.683 -0.305 2.564; H -1.464 -1.544 2.185; H 0.470 -0.676 2.913; H 0.870 1.028 2.660; H -0.465 0.574 3.771; H -2.124 1.797 0.780; H -0.604 2.438 1.434; H -1.946 2.006 2.538; O 1.412 1.099 0.401; C 2.229 1.355 -0.687; C 3.633 1.724 -0.244; C 2.240 0.114 -1.564; N 0.851 -0.360 -1.719; C 0.811 -1.776 -2.085; C 0.129 0.417 -2.730; H 1.840 2.201 -1.287; H 4.070 0.904 0.331; H 4.282 1.946 -1.095; H 3.594 2.605 0.398; H 2.704 0.269 -2.546; H 2.790 -0.668 -1.037; H 1.278 -1.932 -3.065; H -0.227 -2.102 -2.101; H 1.347 -2.357 -1.336; H 0.163 1.476 -2.478; H -0.908 0.087 -2.743; H 0.581 0.271 -3.719"}}, {"species": "H2O", "name": "water", "formula": "H2O", "smiles": "O", "spin": "singlet"}, {"species": "Ni(OH)(dmap)", "name": "(1-dimethylamino-2-propoxo)(hydroxo)nickel", "formula": "C5H13NNiO2", "spin": "triplet", "⟨S²⟩_in_ωB97M-V": 2.008, "spins_tried": ["singlet", "triplet"], "electronic_energies_of_other_low_spins_over_this_one_kJ_per_mol": {"broken-symmetry singlet (a mixture of spins, with ⟨S²⟩ = 0.78 in ωB97M-V)": {"ωB97M-V": 53.8, "PBE0-D3(BJ)": 51.1, "r²SCAN-D4": 52.3, "ωB97M(2)": 38.8}}, "starts_relaxed": {"by the learned potential": 66, "by DFT, until clearly higher": 4}, "in_PBE0-D3(BJ)": {"bonds_to_the_centre": [{"ligand": "OH", "count": 1, "distances_Å": {"Ni–O": 1.782}, "bond_order": 0.59, "relaxed_force_constant_N_per_m": 326, "ligand's_intrinsic_charge_e": -0.67}, {"ligand": "dmap", "count": 1, "binds": "by 2 of its 2 possible donor atoms", "distances_Å": {"Ni–O": 1.787, "Ni–N": 2.069}, "sum_of_those_bonds'_orders": 0.84, "ligand's_intrinsic_charge_e": -0.51}], "angles_degrees": {"N–Ni–O": [88, 100], "O–Ni–O": [172]}, "centre's_charge_e": {"intrinsic": 1.17, "Bader": 1.13}, "centre's_intrinsic_spin_population": 1.64, "dipole_moment_D": 2.83, "highest_filled_level_eV": -6.64, "orbital_gap_eV": 5.21, "zero_point_energy_kJ_per_mol": 490.1, "entropy_at_298_K_J_per_mol_K": 444, "strongest_harmonic_infrared_bands_[cm⁻¹,km/mol]": [[391, 71], [710, 141], [764, 122], [1172, 71], [3013, 146]], "atoms_Å": "Ni 0.000 0.000 0.000; O -0.659 -1.199 1.143; H -1.578 -1.444 1.034; O 0.469 1.133 -1.300; C 1.815 1.494 -1.327; C 1.985 2.915 -1.829; C 2.410 1.344 0.071; N 1.953 0.087 0.679; C 2.660 -1.071 0.138; C 2.053 0.102 2.133; H 2.360 0.827 -2.017; H 3.038 3.203 -1.867; H 1.564 3.005 -2.830; H 1.453 3.609 -1.174; H 3.507 1.401 0.067; H 2.029 2.159 0.692; H 2.221 -1.980 0.547; H 3.726 -1.033 0.398; H 2.565 -1.094 -0.947; H 3.100 0.160 2.457; H 1.594 -0.802 2.529; H 1.513 0.962 2.527"}}, {"species": "Hdmap", "name": "1-dimethylamino-2-propanol", "formula": "C5H13NO", "smiles": "C[C@H](O)CN(C)C", "spin": "singlet"}], "notes_on_the_results": {"doubts": ["ωB97M-V's reaction energy is 36 kJ/mol below CCSD(T)'s 126 (both electronic), so the main value is unsure.", "The reaction energy by ωB97M(2) lies 50 kJ/mol outside the range of ωB97M-V, PBE0-D3(BJ) and r²SCAN-D4. Either side may be wrong, as where one determinant describes a species badly.", "The barrier by ωB97M(2) lies 40 kJ/mol outside the range of ωB97M-V, PBE0-D3(BJ) and r²SCAN-D4. Either side may be wrong, as where one determinant describes a species badly.", "In ωB97M-V the triplet of Ni(dmap)2 is only 16 kJ/mol higher, which is too little to be sure of its spin.", "In ωB97M-V, the saddle is a mixture of spins (⟨S²⟩ is 0.81, against 0.00 for a pure singlet), and its energy isn't corrected for that."]}, "run_times": ["search over shapes, conformers and spins, with the learned potential OrbMol-v2, 4 runs (3 to 39 atoms): 13 to 450 s each on 4 vCPUs (AMD EPYC).", "PBE0-D3(BJ) relaxations and vibrations, in the DFT code (39 atoms): 2,002 s on 16 vCPUs (AMD EPYC).", "single points in four functionals, with PBE0's charges and bond orders, in the DFT code, 3 runs (39 to 42 atoms): 428 to 1,342 s each on 16 vCPUs (AMD EPYC, Intel Xeon).", "PBE0-D3(BJ) relaxations and vibrations, in the DFT code (3 atoms): 7 s on 4 vCPUs (AMD EPYC).", "single points in four functionals, with PBE0's charges and bond orders, in the DFT code (3 atoms): 13 s on 4 vCPUs (AMD EPYC).", "PBE0-D3(BJ) relaxations and vibrations, in the DFT code, 2 runs (20 to 22 atoms): 37 to 1,618 s each on 8 vCPUs (AMD EPYC).", "single points in four functionals, with PBE0's charges and bond orders, in the DFT code, 3 runs (20 to 22 atoms): 79 to 625 s each on 8 vCPUs (AMD EPYC).", "CCSD(T) in a triple-zeta basis, and MP2 in a quadruple-zeta one, in the DFT code, 3 runs (22 to 42 atoms): 112 to 410 s each on one H200.", "CCSD(T) in a triple-zeta basis, and MP2 in a quadruple-zeta one, in the DFT code (3 atoms): 3 s on 4 vCPUs (AMD EPYC).", "CCSD(T) in a triple-zeta basis, and MP2 in a quadruple-zeta one, in the DFT code (20 atoms): 149 s on 16 vCPUs (AMD EPYC).", "search for the saddle point, with the learned potential OrbMol-v2 (42 atoms): 994 s on 4 vCPUs (Intel Xeon).", "PBE0-D3(BJ) saddle search and vibrations, in the DFT code (42 atoms): 990 s on 16 vCPUs (AMD EPYC)."]}